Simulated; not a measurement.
{"formula": "Li2ThP2", "space_group": "P-3m1", "property": "refractive index and optical absorption", "method": {"name": "r²SCAN by independent particles, moved to HSE06's gap, without excitons, local fields, phonons or spin–orbit coupling", "program": "dft", "known_error": "In our tests on 54 crystals with direct gaps over 1.2 eV, it missed the refractive index measured below the gap by 3% on average, while Abbe numbers were about a quarter too high, and absorption near the edge was often only half the measured."}, "notes": ["The onsets share the error of HSE06's gap. In our tests on 150 semiconductors to which it gave 1 to 4 eV, HSE06 missed the measured gap by 0.3 eV on average, and was up to about 1 eV too narrow in ionic ones.", "The remaining notes are on the crystal's structure and ground state.", "The gap in r²SCAN is typically 20 to 30% too narrow, by our tests."], "caution": "Some of these results are doubtful; see the notes after them.", "structure": {"cell": {"a": 4.207, "c": 6.779}, "sites": [["Li", "2d", "1/3", "2/3", 0.3817], ["Th", "1a", 0, 0, 0], ["P", "2d", "1/3", "2/3", 0.7632]], "relaxed_in": "r²SCAN", "starting_structure": "a calculated one from the Open Quantum Materials Database"}, "values": {"refractive_index_at_long_wavelengths": 3.06, "electronic_permittivity": 9.37, "refractive_index_at_589_nm": 4.18, "refractive_index_at_589_nm_by_polarisation": {"across c": 4.34, "along c": 3.84}, "birefringence_at_long_wavelengths": 0.331, "birefringence_at_589_nm": 0.502, "abbe_number": null, "onset_of_direct_absorption_at_1_per_μm_eV": 1.97, "onset_above_band_gap_eV": 0.26, "onset_of_direct_absorption_at_10_per_μm_eV": 2.14, "direct_absorption_at_589_nm_per_μm": 7.5, "efficiency_of_an_ideal_solar_cell_0.5_μm_thick_by_direct_absorption_percent": 19.4}, "ground_state": {"method": "r²SCAN", "program": "dft", "energy_above_hull_meV_per_atom": 0, "magnetic_order": "none"}, "notes_on_the_results": {"notes": ["Every transition is moved up by 0.26 eV, which makes the least direct gap 1.97 eV, as in HSE06. The band gap in HSE06 is 1.72 eV, and without phonons nothing is absorbed between the two.", "The transition across r²SCAN's least direct gap, at L, is allowed: its Kane energy 2|p|²/m is 1.48 eV, as a mean over polarisations (2.2 across c and 0.00 along c). Another strong transition lies only 0.12 eV higher, and isn't counted.", "Some polarisation reaches 1 per μm at 1.97 eV, and at 2.08 eV all of them do, a spread of 0.11 eV. By axis, it is first reached at 1.97 eV across c and 2.08 eV along c.", "Up to 9 eV, the mean ε₂, smoothed by 0.1 eV, has peaks of 14 at 2.8 eV, 12 at 4.0 eV and 12 at 6.6 eV.", "Light of 589 nm lies above the direct gap, so the index there is the real part of a complex one, which we haven't tested and which can change fast with the wavelength. The mean index rises by 0.4636 from 656 to 486 nm, for an Abbe number of 6.9, which doesn't count, since the crystal absorbs at or near those wavelengths.", "Sunlight (AM1.5G) offers 22.0 mA/cm² above the band gap of 1.72 eV, of which a film 500 nm thick on a mirror, with no reflection at its front, absorbs 15.0 by direct transitions. With only the radiative loss of a perfect absorber with that gap, a film's efficiency would be 19.4%.", "Spin–orbit coupling, which is left out, narrows the least direct gap by 0.10 eV, and may move the onsets by as much."]}, "run_times": {"this_property": ["HSE06 single point with band energies (5 atoms, 144 k-points, bands at 1 k-point): 10 s on 16 vCPUs (AMD EPYC).", "r²SCAN single point with independent-particle optics (5 atoms, 196 k-points, 47 bands, k·p interpolation between the k-points): 15 s on 4 vCPUs (Intel Xeon).", "r²SCAN single point with independent-particle optics (5 atoms, 196 k-points, 1 k-point for the optics, 21 empty bands): 6 s on 4 vCPUs (Intel Xeon).", "Together these used 4.1 vCPU-minutes."]}}